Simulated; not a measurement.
{"formula": "Cs7Au5H2", "space_group": "Immm", "property": "Bader charges", "method": {"name": "r²SCAN, with Bader's analysis of the density", "program": "our DFT code", "known_error": "In our tests on over 100 crystals, our DFT code's and VASP's mean charges of an element differed by 0.01 e in the median, and by about 0.3 e at most, in perchlorates, where our DFT code's match a calculation with all the electrons."}, "notes": ["Sites are numbered by element in the order of the structure's list, and are given only where an element's atoms differ by 0.05 e or more.", "A Bader charge is not an oxidation state: in a salt it's usually smaller, and in an alloy it also counts how the atoms share the space.", "Our own script averages the atoms' charges, and gives any maximum of the density on a bond between two like atoms of a non-metal or metalloid to those atoms.", "Electrons between the atoms, as in an electride, count as an atom's unless the density has a maximum there.", "The values leave out spin–orbit coupling."], "structure": {"cell": {"a": 6.265, "b": 9.31, "c": 18.146}, "sites": [["Cs", "2a", 0, 0, 0], ["Cs", "4h", 0, 0.2093, 0.5], ["Cs", "8l", 0, 0.2792, 0.1846], ["Au", "2d", 0.5, 0, 0.5], ["Au", "4i", 0, 0, 0.3294], ["Au", "4j", 0.5, 0, 0.1344], ["H", "4g", 0, 0.3236, 0]], "relaxed_in": "r²SCAN", "starting_structure": "a calculated one, made by putting other elements into a structure from the Materials Project or the Crystallography Open Database and relaxing it with the learned potential PET-OMat"}, "values": {"mean_charges_e": {"Cs": 0.71, "Au": -0.85, "H": -0.34}, "charges_of_unlike_sites_e": {"Au1": -0.36, "Au2": -0.94, "Au3": -1.01}, "mean_basin_volumes_Å3": {"Cs": 39.4, "Au": 46.6, "H": 10.2}}, "ground_state": {"method": "r²SCAN", "program": "our DFT code", "energy_above_hull_meV_per_atom": 54, "magnetic_order": "none"}, "run_times": {"this_property": ["Our DFT code, r²SCAN single point with Bader charges (14 atoms, 192 k-points): 11 s on 16 vCPUs (AMD EPYC)."]}}